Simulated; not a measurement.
{"formula": "GeTe", "space_group": "Pnma", "property": "surface energy and band edges", "of": {"face": "(1 0 0)", "termination": "Ge, with Te at 0.14 Å beneath it as cut"}, "method": {"name": "r²SCAN+rVV10 on a slab, with HSE06 for the band edges that are marked so", "program": "dft", "known_error": "In our tests on ten faces, ionisation energies were on average 0.4 eV off in HSE06 and 0.8 in r²SCAN, and up to 1.1 and 1.7 too low (MgO), and seven faces' affinities 0.3 and 0.4 eV off on average, and up to 0.9 and 1.2; the surface energy is untested."}, "notes": ["Layers, chains or molecules can stay where the learned potential left them, with forces under the limit, so the outer atoms' moves are unsure.", "The cut breaks no bond between nearest neighbours.", "The slab is bare and stoichiometric. A learned potential (PET-OMat) chose its cut and starting positions, from which r²SCAN+rVV10 relaxed it, with its middle held. A reconstruction may have been missed.", "The values leave out spin–orbit coupling."], "caution": "The crystal's structure or ground state is in some doubt; see the notes after the results.", "structure": {"cell": {"a": 11.815, "b": 4.14, "c": 4.635}, "sites": [["Ge", "4c", 0.1299, 0.25, 0.0945], ["Te", "4c", 0.358, 0.25, 0.9925]], "relaxed_in": "r²SCAN+rVV10", "starting_structure": "a calculated one from the Materials Project", "slab": {"atoms": 16, "thickness_A": 23.6, "surface_cell": {"a": 4.14, "b": 4.64, "gamma": 90.0}}}, "values": {"surface_energy_J_per_m2": 0.23, "cleavage_energy_meV_per_A2": 28.1, "ionisation_energy_eV": 4.41, "electron_affinity_eV": 4.11, "ionisation_energy_hse06_eV": 4.48, "electron_affinity_hse06_eV": 3.94, "gap_at_face_eV": 0.3, "tensile_surface_stress_averaged_over_directions_N_per_m": 0.1, "outer_atoms_move_out_from_slab_middle_A": {"Ge": -0.04}}, "measured": ["Measured on GeTe (R3m): electron affinity 4.2 eV (2e+20 carriers per cm³, from Al-Al2O3-GeTe junction, tunnelling)."], "ground_state": {"method": "r²SCAN+rVV10", "program": "dft", "energy_above_hull_meV_per_atom": 57, "magnetic_order": "none"}, "notes_on_the_results": {"notes": ["The remaining notes are on the crystal's structure and ground state.", "Started from a learned potential's guess instead, DFT relaxes the crystal into another form, with space group Pnma and 26.71 Å³ per atom, which is 15 meV per atom lower.", "The crystal lies 57 meV per atom above another structure of this formula, one from Alexandria in space group R-3m.", "Another structure of this formula, one from the Materials Project in space group R3m, lies 32 meV per atom below the crystal.", "In r²SCAN+rVV10, a gap as narrow as this crystal's is often half the real one, or less."]}, "run_times": {"this_property": ["The learned potential PET-OMat, first guess at the structure, which DFT may not use (8 atoms): 10 s on 4 vCPUs (Intel Xeon).", "The learned potential PET-OMat, screening and relaxations of candidate slabs, 3 runs (at most 128 atoms): from 52 s (1 face) to 2.2 min (12 faces) on 16 vCPUs, summing to 4.0 min.", "r²SCAN+rVV10 relaxation in a fixed cell (8 atoms, 30 k-points, cell with vacuum, 4 steps): 9 s on 4 vCPUs (Intel Xeon 6975P-C).", "r²SCAN+rVV10 relaxation in a fixed cell, 5 runs (cell with vacuum): from 16 s (16 atoms, 30 k-points, 7 steps) to 68 s (40 atoms, 12 k-points, 5 steps) on 16 vCPUs (AMD EPYC), summing to 3.6 min.", "r²SCAN+rVV10 single point, 7 runs: from 5 s (8 atoms, 147 k-points) to 44 s (24 atoms, 8 k-points, cell with vacuum) on 4 vCPUs (AMD EPYC), summing to 2.1 min.", "r²SCAN+rVV10 single point, 5 runs (cell with vacuum): from 10 s (16 atoms, 49 k-points) to 36 s (40 atoms, 21 k-points) on 16 vCPUs (AMD EPYC), summing to 1.9 min.", "r²SCAN+rVV10 single point with band energies, 3 runs (cell with vacuum): from 16 s (16 atoms, 49 k-points, bands at 33 k-points) to 1.8 min (40 atoms, 21 k-points, bands at 21 k-points) on 16 vCPUs (AMD EPYC), summing to 3.0 min.", "r²SCAN+rVV10 single point with band energies, 2 runs (8 atoms, bands at 1 k-point): 9 s (72 k-points) and 11 s (96 k-points) on 4 vCPUs (AMD EPYC).", "HSE06 single point with band energies (8 atoms, 72 k-points, bands at 5 k-points): 32 s on 16 vCPUs (Intel Xeon).", "HSE06 single point, 3 runs (cell with vacuum): from 54 s (8 atoms, 16 k-points) to 25 min (24 atoms, 8 k-points) on 16 vCPUs (AMD EPYC), summing to 37 min.", "Together these used 13 vCPU-hours.", "These runs were for 3 cuts of its faces together."]}}